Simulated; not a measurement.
{"formula": "LiMg2RuH7", "space_group": "P6_3/mmc", "property": "point defect", "of": {"defect": "Al on Mg's site"}, "method": {"name": "HSE06 supercell at one k-point, with the atoms held where r²SCAN left them after a search in PBEsol, and corrected for its size", "program": "VASP 6.6.1, with our DFT code for the band gap and the permittivities, and pydefect 0.10.1 for the correction"}, "notes": ["Charges from +1 to −3 were calculated, in a supercell of 88 atoms whose images lie 9.4 Å apart. There, at one mean-value k-point, away from Γ, VASP relaxed 19 defect structures with PBEsol, and then, with r²SCAN, the best at each charge that the defect held. A relaxation stops, often at its first step in the second functional, once it is predicted to gain under 4 meV more in the first or 8 meV in the second, and that gain is counted. One that runs out of steps may have up to 50 meV left. The size correction (after Kumagai and Oba) uses a static permittivity of 6 to 22 by axis.", "This Al has its usual valence at a charge of +1, so at −2 and −3 the last electrons may be trapped on the host's atoms beside it. Only the nearest neighbours are listed, so longer bonds may be left out.", "In such a compound of Ru, HSE06's gap may be too wide as well as too narrow, and the levels' depths err with it.", "The remaining notes are on the crystal's structure and ground state.", "The gap in r²SCAN is typically 20 to 30% too narrow, by our tests."], "caution": "Some of these results are doubtful; see the notes after them.", "structure": {"cell": {"a": 4.676, "c": 10.605}, "sites": [["Li", "2b", 0, 0, 0.25], ["Mg", "4f", "1/3", "2/3", 0.0755], ["Ru", "2a", 0, 0, 0], ["H", "2c", "1/3", "2/3", 0.25], ["H", "12k", 0.1658, 0.3316, 0.5951]], "relaxed_in": "r²SCAN", "starting_structure": "a measured one, of the deuterated compound, from the Crystallography Open Database"}, "values": {"host_band_gap_eV": 4.54, "stable_charges": [1, 0], "transition_levels": [{"charges": "+1/0", "above_valence_band_eV": null, "below_conduction_band_eV": null}]}, "ground_state": {"method": "r²SCAN", "program": "our DFT code", "energy_above_hull_meV_per_atom": 0, "magnetic_order": "none"}, "notes_on_the_results": {"notes": ["VASP then ran HSE06 on five of the defect's structures and on the perfect cell, with the atoms held. Those are the states that were stable in r²SCAN or might become so, and the hybrid hasn't tested any other charge. The valence-band top is the perfect cell's highest level, moved by r²SCAN's step from its k-point to the true top, and the gap of 4.5 eV is HSE06's by our DFT code.", "A carrier is widely spread in the hybrid. In so small a cell its exchange with itself and the size correction then make its level too deep, so that isn't settled.", "A charge of −1, −2 or −3 isn't counted, since its last carriers are probably the band's own, which only so small a cell holds near the defect.", "As the Fermi level rises through the gap, the defect's charge seems to go from +1 to 0, then −1, then −2, then −3. (+1/0) isn't settled, and came out 4.18 eV above the valence-band top and 0.37 eV below the conduction-band bottom. (0/−1) isn't settled, and came out 4.29 eV above the valence-band top and 0.26 eV below the conduction-band bottom. (−1/−2) isn't settled, and came out 4.42 eV above the valence-band top and 0.13 eV below the conduction-band bottom. (−2/−3) isn't settled, and came out 4.44 eV above the valence-band top and 0.10 eV below the conduction-band bottom.", "Counting from the valence-band top, the study from r²SCAN's energies, in the same gap, has (+1/0) at 4.46 eV.", "At a charge of +1, it has 1 H at 1.70 Å, where Mg had 1 H at 1.85 Å. At a charge of 0, with one unpaired electron and 63% of the atoms' spin on one Al and five Ru, it has 1 H at 1.71 Å, where Mg had 1 H at 1.85 Å. At a charge of −1, it has 1 H at 1.73 Å, where Mg had 1 H at 1.85 Å. At a charge of −2, with one unpaired electron and 63% of the atoms' spin on four Ru, it has 1 H at 1.72 Å, where Mg had 1 H at 1.85 Å. At a charge of −3, it has 1 H at 1.72 Å, where Mg had 1 H at 1.85 Å.", "At a charge of 0, −1, −2 and −3 a carrier has a wide orbital, which in so small a cell gains up to 0.16 eV too much by exchange with itself, so it may be bound that much less.", "This method has missed carriers that trap themselves on low-spin Co in its oxides, so it may miss one on Ru here, and a level near a band edge may in truth be deeper. That near the conduction-band bottom, and at so high a charge, (−1/−2) and (−2/−3) may not lie in the gap at all, given the error of the correction for the cell's size. At a charge of −1 the extra electrons spread widely from each of the search's usual starting structures that settled in PBEsol, whose conduction band lies too low. So four distorted starting structures were relaxed again at a k-point where that band lies 0.33 eV higher. None gave a settled structure with those electrons localised in the gap. A DX centre isn't ruled out."], "on_the_method": {"known_error": "Twenty donors' levels were 0.13 eV from measured ones on average, but the eight deeper than 0.1 eV were 0.3 off and the worst 1.2."}}, "run_times": {"this_property": ["Our DFT code, r²SCAN single point (22 atoms, 75 k-points): 7 s on 4 vCPUs (Intel Xeon).", "Our DFT code, HSE06 single point with band energies (22 atoms, 32 k-points, bands at 1 k-point): 15 s on 16 vCPUs (Intel Xeon).", "Our DFT code, r²SCAN single point with band energies (22 atoms, 108 k-points, bands at 4 k-points): 9 s on 4 vCPUs (Intel Xeon).", "Our DFT code, r²SCAN DFPT Γ-point phonons, permittivity and Born charges with their ground state (22 atoms, 75 k-points, further k-points of its own for the field's response): 27 s on 16 vCPUs (AMD EPYC).", "pydefect, finite-size charge corrections, 24 runs: 2 to 4 s each on 4 vCPUs, summing to 70 s.", "Its runs, timed or not, include those on the perfect crystal, and the semilocal search for the defect's structures."]}}